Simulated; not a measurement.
{"formula": "Ti4C2ON", "space_group": "P2/m", "property": "orbital make-up of the electronic states", "method": {"name": "r²SCAN, with Löwdin's projections of the states", "program": "our DFT code", "known_error": "In our tests on 61 crystals, our DFT code and VASP agreed within 0.05 eV on a centre and 1 point on a share nine times in ten, but another choice of orbitals often changes a share by 10 to 60% of itself, and typically moves a centre by 0.1 eV, or by 0.3 for an early metal's d and 0.7 for a metal's p."}, "notes": ["Our DFT code projects the states on free atoms' orbitals, made orthogonal by Löwdin's method, and our own script averages over energy, so counts and shares are approximate.", "A shell's centre is the mean energy of the middle 80% of its filled states, over all its element's atoms, and its marks are the means around their 10% and 90% points. Its count includes its share of the bonds, so a formally empty shell has one too.", "What a shell has below the lowest energy that is counted, as in the 2s bands of N, O and F, is left out, so its count can be short.", "Energies are from the Fermi level, and states are counted down to −12 eV. A shell may have gaps between its marks, so its centre is a mean and needn't be a level. Weight in a distant band can pull a mark far out, and the centre too.", "Densities of states are of both spins, and are converged to about 5%, except beside narrow peaks and in dips. Those at the Fermi level are averaged over about 0.1 eV, so beside a steep edge they take in its tail.", "The rest of the states lies in shells that aren't named, such as most elements' outer s, or in no orbital, as between the atoms. Most metals' empty p shells aren't projected on, so their neighbours' counts and shares take in part of that weight."], "structure": {"cell": {"a": 5.247, "b": 3.019, "c": 5.285, "beta": 109.31}, "sites": [["Ti", "2m", 0.2619, 0, 0.7649], ["Ti", "2n", 0.2547, 0.5, 0.2413], ["C", "1a", 0, 0, 0], ["C", "1e", 0.5, 0.5, 0], ["O", "1f", 0, 0.5, 0.5], ["N", "1g", 0.5, 0, 0.5]], "relaxed_in": "r²SCAN", "starting_structure": "a calculated one from the Alexandria database"}, "values": {"filled_shells": {"Ti 3d": {"electrons_per_atom": 2.6, "centre_eV": -3.76, "lower_mark_eV": -8.0, "upper_mark_eV": -0.5}, "C 2p": {"electrons_per_atom": 3.4, "centre_eV": -3.91, "lower_mark_eV": -5.7, "upper_mark_eV": -2.5}, "O 2p": {"electrons_per_atom": 5.0, "centre_eV": -6.73, "lower_mark_eV": -7.6, "upper_mark_eV": -4.4}, "N 2p": {"electrons_per_atom": 4.2, "centre_eV": -5.03, "lower_mark_eV": -6.4, "upper_mark_eV": -3.0}}, "states_at_the_fermi_level_per_eV_per_atom": 0.36, "mean_states_per_eV_per_atom_in_ranges_from_the_fermi_level": {"−1.5 to 0 eV": 0.23, "−0.3 to 0 eV": 0.33, "0 to 0.3 eV": 0.35, "0 to 1.5 eV": 0.51}, "shares_at_the_fermi_level_percent": {"Ti 3d": 86, "C 2p": 5, "N 2p": 3, "O 2p": 3, "the rest": 2}, "states_at_the_fermi_level_per_eV_per_atom_of_its_element": {"Ti 3d": 0.62, "C 2p": 0.076, "O 2p": 0.095, "N 2p": 0.1}}, "ground_state": {"method": "r²SCAN", "program": "our DFT code", "energy_above_hull_meV_per_atom": 9, "magnetic_order": "none"}, "notes_on_the_results": {"notes": ["Within 1.5 eV of the Fermi level the density of states, per eV and atom and averaged over about 0.1 eV, is highest (0.96) at the upper end of that range. Within 1.5 eV of the Fermi level it is lowest (0.098) at the lower end of that range."]}, "run_times": {"this_property": ["Our DFT code, r²SCAN single point with density of states (8 atoms, 588 k-points, 3,718-point k-mesh for the density of states): 21 s on 16 vCPUs (AMD EPYC)."]}}